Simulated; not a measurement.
{"formula": "Rb2Mg3NpF12", "space_group": "R-3m", "property": "band gap", "method": {"name": "HSE06, without phonons or spin–orbit coupling", "program": "dft", "known_error": "We have no test on such magnets, and in our tests on four magnetic dioxides of actinides HSE06 missed the measured gap by 0.3 eV on average."}, "notes": ["Spin–orbit coupling, which is left out, splits a partly filled f shell, and may change this gap markedly.", "Coordinates of k are in the reciprocal axes of the conventional cell.", "The remaining notes are on the crystal's structure and ground state.", "A partly filled 5f shell has several states in r²SCAN, and a calculation can end in one that is up to 0.1 eV per atom above the lowest, with another gap and another ranking of the magnetic orders.", "The ground state's moments on neptunium are the spins alone, without the orbital moments that spin–orbit coupling brings. The real moments on neptunium, and their order, may be quite different, or they may vanish.", "r²SCAN puts the filled 5f levels of neptunium too high and the empty ones too low, so the real gap may be much wider than r²SCAN's, as it was by 1.5 to 2 eV in our tests of three dioxides.", "r²SCAN can choose the wrong magnetic order, or give one to a crystal that really has none."], "caution": "The crystal's structure or ground state is in some doubt; see the notes after the results.", "values": {"band_gap_eV": 3.97, "gap_type": "direct", "valence_top_at": "zone-boundary point k = (0.5, 0, 0.5)", "conduction_bottom_at": "zone-boundary point k = (0.5, 0, 0.5)", "least_direct_gap_eV": 3.97, "band_gap_with_spin_orbit_eV": null}, "structure": {"cell": {"a": 7.423, "c": 16.265}, "sites": [["Rb", "6c", 0, 0, 0.395], ["Mg", "9d", 0.5, 0, 0.5], ["Np", "3a", 0, 0, 0], ["F", "18h", 0.1217, 0.8783, 0.1474], ["F", "18h", 0.1679, 0.8321, 0.9561]], "relaxed_in": "r²SCAN", "starting_structure": "a calculated one from the Alexandria database"}, "ground_state": {"method": "r²SCAN", "program": "dft", "energy_above_hull_meV_per_atom": 54, "band_gap_eV": 1.45, "band_gap_with_spin_orbit_eV": 1.35, "magnetic_order": "ferromagnetic", "kind_of_order_is_decided_in_this_method": false}, "notes_on_the_results": {"notes": ["Both edges belong to the majority spin.", "The valence bands are as high at the zone-boundary point k = (0, 0, 1.5), to within 0.01 eV.", "HSE06 with spin–orbit coupling isn't set up here for magnets. The change that the coupling makes in r²SCAN would leave a gap of 3.87 eV, but what it does to this partly filled shell there needn't hold in HSE06.", "The remaining notes are on the crystal's structure and ground state.", "The magnetic order is undecided, since the lowest states are too close to rank with confidence.", "A run with spin–orbit coupling can settle in several states, so it was started both afresh and from the saved density of a run without the coupling. The start from the density gives the values with the coupling, since it ended 62 meV per Np atom below the fresh start, which had a gap of 1.49 eV. These starts can't rule out a still lower state. Each run that read the density was on the DFT code, and its time includes a repeat of the run that saved it."]}, "run_times": {"this_property": ["HSE06 single point with band energies, 2 runs (18 atoms, 3×3×3 k-mesh, bands at 6 k-points, spin-polarised): 3.3 to 9.6 min each on 16 vCPUs (Intel Xeon).", "PBEsol+U single point, 2 runs (18 atoms, 12 k-points, spin-polarised): 22 to 23 s each on 4 vCPUs (Intel Xeon).", "PBEsol+U search for the lowest filling of the orbitals (18 atoms, 12 k-points, spin-polarised, light settings): 2.3 min on 4 vCPUs (Intel Xeon).", "Together these used 3.6 vCPU-hours."]}}